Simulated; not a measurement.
{"formula": "HfPt5Zn4", "space_group": "P4/mmm", "property": "plasma frequency and Fermi velocity", "method": {"name": "r²SCAN", "program": "The DFT code and BoltzTraP2 26.3.1", "known_error": "In our tests on 28 metals, its plasma frequencies missed the measured ones by 13% in the median and were mostly too high, most of all in the magnets Fe and FeSn, at 1.7 and 2.6 times the measured."}, "notes": ["BoltzTraP2 interpolated the bands from 2189 irreducible k-points. The sums over the Fermi surface are at 300 K, without spin–orbit coupling. The plasma frequency is Drude's, unscreened. All electrons are taken to have one mean free path λ, which isn't calculated. Correlations that make electrons heavier are left out."], "structure": {"cell": {"a": 3.085, "c": 15.67}, "sites": [["Hf", "1a", 0, 0, 0], ["Pt", "1d", 0.5, 0.5, 0.5], ["Pt", "2h", 0.5, 0.5, 0.1164], ["Pt", "2h", 0.5, 0.5, 0.3108], ["Zn", "2g", 0, 0, 0.2156], ["Zn", "2g", 0, 0, 0.4053]], "relaxed_in": "r²SCAN", "starting_structure": "a calculated one from the Alexandria database"}, "values": {"plasma_frequency_eV": 5.76, "rms_fermi_velocity_1e5_m_per_s": 6.94, "resistivity_times_mean_free_path_1e-16_ohm_m2": 11.1, "lowest_plasma_frequency_eV": 5.02, "highest_plasma_frequency_eV": 6.1, "resistivity_times_mean_free_path_along_best_axis_1e-16_ohm_m2": 9.2, "resistivity_times_mean_free_path_along_worst_axis_1e-16_ohm_m2": 19.2}, "ground_state": {"method": "r²SCAN", "program": "dft", "energy_above_hull_meV_per_atom": 77, "magnetic_order": "none"}, "notes_on_the_results": {"notes": ["The plasma frequency is 6.10 eV in the ab plane and 5.02 along c, with a root mean square of 5.76. On their own k-mesh, these sums have 0.39 states per eV and atom at the Fermi level.", "The resistivity times λ is 9.20 × 10⁻¹⁶ Ω m² in the ab plane and 19.2 along c, with a harmonic mean of 11.1."]}, "run_times": {"this_property": ["r²SCAN single point with band energies (10 atoms, 324 k-points, bands at 63 k-points): 25 s on 4 vCPUs (Intel Xeon).", "r²SCAN single point with band energies, 9 runs (10 atoms, 324 k-points): from 6 s (bands at 144 k-points) to 32 s (bands at 320 k-points) on 16 vCPUs, summing to 2.3 min.", "BoltzTraP2, band interpolation and Boltzmann transport, 5 runs (10 atoms, 10 bands): from 10 s (144 irreducible k-points) to 42 s (2,189 irreducible k-points) on 4 vCPUs (AMD EPYC), summing to 94 s.", "Together these used 45 vCPU-minutes."]}}